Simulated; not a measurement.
{"formula": "C5H5NICl", "space_group": "P-1", "property": "electric field gradients and quadrupole couplings", "method": {"name": "r²SCAN+rVV10", "program": "dft", "known_error": "In our tests on 74 crystals, 83 quadrupole couplings of various elements lay typically 10% from the measured ones, and within 25% four times in five, though small ones can be far off."}, "notes": ["The gradients are for atoms at rest. Vzz is the tensor's principal value of largest size. A coupling is the size of eQVzz/h, for the isotope's tabulated quadrupole moment Q (Stone, IAEA, INDC(NDS)-0833, 2021). A site's number counts its element's sites in the structure's order.", "Spin–orbit coupling is left out, which can move the gradients at and beside I. In our tests it moved some heavy elements' by next to nothing, and Bi's in Bi₂Se₃ by over half.", "Our tests had no ²H, and no ¹⁴N in a molecule. Where water or a CH₃, NH₃ or NH₄ group turns, a measured coupling is an average, and can be far smaller.", "The remaining notes are on the crystal's structure and ground state.", "In a crystal of molecules, the gap in r²SCAN+rVV10 was typically 35 to 45% narrower than by G₀W₀ in our tests.", "With spin–orbit coupling a gap in r²SCAN+rVV10 is usually too narrow, so it needn't be nearer the real one than the gap without."], "caution": "Some of these results are doubtful; see the notes after them.", "values": {"sites": {"C1": {"Vzz_1e21_V_per_m2": 2.88, "asymmetry": 0.41}, "C2": {"Vzz_1e21_V_per_m2": -3.58, "asymmetry": 0.83}, "C3": {"Vzz_1e21_V_per_m2": 2.6, "asymmetry": 0.3}, "C4": {"Vzz_1e21_V_per_m2": -3.82, "asymmetry": 0.11}, "C5": {"Vzz_1e21_V_per_m2": -3.51, "asymmetry": 0.81}, "H1": {"Vzz_1e21_V_per_m2": 2.8, "asymmetry": 0.07, "isotope": "2H", "quadrupole_coupling_size_MHz": 0.193, "highest_NQR_line_MHz": 0.148}, "H2": {"Vzz_1e21_V_per_m2": 2.69, "asymmetry": 0.08, "isotope": "2H", "quadrupole_coupling_size_MHz": 0.186, "highest_NQR_line_MHz": 0.143}, "H3": {"Vzz_1e21_V_per_m2": 2.82, "asymmetry": 0.06, "isotope": "2H", "quadrupole_coupling_size_MHz": 0.195, "highest_NQR_line_MHz": 0.149}, "H4": {"Vzz_1e21_V_per_m2": 2.66, "asymmetry": 0.06, "isotope": "2H", "quadrupole_coupling_size_MHz": 0.184, "highest_NQR_line_MHz": 0.141}, "H5": {"Vzz_1e21_V_per_m2": 2.6, "asymmetry": 0.15, "isotope": "2H", "quadrupole_coupling_size_MHz": 0.179, "highest_NQR_line_MHz": 0.141}, "N": {"Vzz_1e21_V_per_m2": 1.99, "asymmetry": 0.38, "isotope": "14N", "quadrupole_coupling_size_MHz": 0.983, "highest_NQR_line_MHz": 0.83}, "I": {"Vzz_1e21_V_per_m2": 6.97, "asymmetry": 0.15, "isotope": "127I", "quadrupole_coupling_size_MHz": 116, "highest_NQR_line_MHz": 34.6}, "Cl": {"Vzz_1e21_V_per_m2": 35.7, "asymmetry": 0.22, "Vzz_axis": "towards a neighbouring C", "isotope": "35Cl", "quadrupole_coupling_size_MHz": 70.6, "highest_NQR_line_MHz": 35.6}}}, "structure": {"cell": {"a": 5.036, "b": 8.368, "c": 8.947, "alpha": 78.2, "beta": 75.96, "gamma": 89.8}, "sites": [["C", "2i", 0.0272, 0.1249, 0.226], ["C", "2i", 0.032, 0.4331, 0.2919], ["C", "2i", 0.1143, 0.596, 0.8121], ["C", "2i", 0.1115, 0.7506, 0.8474], ["C", "2i", 0.1673, 0.1613, 0.33], ["H", "2i", -0.0275, 0.9971, 0.7971], ["H", "2i", 0.0456, 0.551, 0.3225], ["H", "2i", 0.2287, 0.4989, 0.8628], ["H", "2i", 0.2831, 0.0725, 0.3911], ["H", "2i", 0.2774, 0.3319, 0.4386], ["N", "2i", 0.1712, 0.313, 0.3571], ["I", "2i", 0.4918, 0.2415, 0.6597], ["Cl", "2i", 0.2776, 0.7852, 0.9848]], "relaxed_in": "r²SCAN+rVV10", "starting_structure": "a measured one from the Crystallography Open Database"}, "ground_state": {"method": "r²SCAN+rVV10", "program": "dft", "energy_above_hull_meV_per_atom": 245, "magnetic_order": "none"}, "notes_on_the_results": {"notes": ["By Löwdin's projections, Cl's p orbital along the axis of Vzz holds 1.24 electrons, and the two across it 1.92 each on average. These counts move charge from anions to cations, so they compare only between sites with like neighbours, and to about 0.03 electron. In our tests such counts followed large changes of a gradient, but not always those of about 10%.", "Where the asymmetry is near 1, Vzz's sign and axis say little.", "The remaining notes are on the crystal's structure and ground state.", "Its volume ends 7% smaller than in the measured structure from which it began. The calculation leaves out thermal and zero-point expansion."]}, "run_times": {"this_property": ["r²SCAN+rVV10 single point with electric field gradients (26 atoms, 128 k-points): 24 s on 16 vCPUs (Intel Xeon).", "r²SCAN+rVV10 single point (26 atoms, 128 k-points): 32 s on 16 vCPUs (Intel Xeon).", "Together these used 15 vCPU-minutes."]}}